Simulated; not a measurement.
{"formula": "HfAuSi", "space_group": "Cmcm", "property": "orbital make-up of the electronic states", "method": {"name": "r²SCAN, with Löwdin's projections of the states", "program": "our DFT code", "known_error": "In our tests on 61 crystals, our DFT code and VASP agreed within 0.05 eV on a centre and 1 point on a share nine times in ten, but another choice of orbitals often changes a share by 10 to 60% of itself, and typically moves a centre by 0.1 eV, or by 0.3 for an early metal's d and 0.7 for a metal's p."}, "notes": ["Our DFT code projects the states on free atoms' orbitals, made orthogonal by Löwdin's method, and our own script averages over energy, so counts and shares are approximate.", "A shell's centre is the mean energy of the middle 80% of its filled states, over all its element's atoms, and its marks are the means around their 10% and 90% points. Its count includes its share of the bonds, so a formally empty shell has one too.", "Energies are from the Fermi level, and states are counted down to −12 eV, or −17 for Hf 5d and Si 3p. A shell may have gaps between its marks, so its centre is a mean and needn't be a level. Weight in a distant band can pull a mark far out, and the centre too.", "Densities of states are of both spins, and are converged to about 5%, except beside narrow peaks and in dips. Those at the Fermi level are averaged over about 0.1 eV, so beside a steep edge they take in its tail.", "The rest of the states lies in shells that aren't named, such as most elements' outer s, or in no orbital, as between the atoms. Most metals' empty p shells aren't projected on, so their neighbours' counts and shares take in part of that weight.", "These states are calculated without spin–orbit coupling, which would split Au 5d and Hf 5d."], "caution": "The crystal's structure or ground state is in some doubt; see the notes after the results.", "values": {"filled_shells": {"Hf 5d": {"electrons_per_atom": 3.3, "centre_eV": -3.2, "lower_mark_eV": -7.9, "upper_mark_eV": -0.5}, "Au 5d": {"electrons_per_atom": 9.6, "centre_eV": -5.36, "lower_mark_eV": -6.8, "upper_mark_eV": -3.6}, "Si 3p": {"electrons_per_atom": 2.9, "centre_eV": -4.9, "lower_mark_eV": -8.9, "upper_mark_eV": -1.7}}, "states_at_the_fermi_level_per_eV_per_atom": 0.36, "mean_states_per_eV_per_atom_in_ranges_from_the_fermi_level": {"−1.5 to 0 eV": 0.33, "−0.3 to 0 eV": 0.41, "0 to 0.3 eV": 0.42, "0 to 1.5 eV": 0.52}, "shares_at_the_fermi_level_percent": {"Hf 5d": 60, "Si 3p": 13, "Au 5d": 8, "the rest": 19}, "states_at_the_fermi_level_per_eV_per_atom_of_its_element": {"Hf 5d": 0.66, "Au 5d": 0.083, "Si 3p": 0.14}}, "structure": {"cell": {"a": 3.613, "b": 15.045, "c": 3.775}, "sites": [["Hf", "4c", 0, 0.0949, 0.25], ["Au", "4c", 0, 0.2894, 0.25], ["Si", "4c", 0, 0.454, 0.25]], "relaxed_in": "r²SCAN", "starting_structure": "a calculated one from the Alexandria database"}, "ground_state": {"method": "r²SCAN", "program": "our DFT code", "energy_above_hull_meV_per_atom": 72, "magnetic_order": "none"}, "notes_on_the_results": {"notes": ["Within 1.5 eV of the Fermi level the density of states, per eV and atom and averaged over about 0.1 eV, is highest (0.73) at the upper end of that range. Within 1.5 eV of the Fermi level it is lowest (0.25) at −0.70 eV.", "The remaining notes are on the crystal's structure and ground state.", "Another structure of this formula, one built by analogy with a form of HfCuSi, in space group Pnma, lies 39 meV per atom below the crystal."]}, "run_times": {"this_property": ["Our DFT code, r²SCAN single point with density of states (6 atoms, 10×10×10 k-mesh, 6,137-point k-mesh for the density of states): 29 s on 16 vCPUs (Intel Xeon)."]}}